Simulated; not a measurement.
{"formula": "Pt5Se4", "space_group": "P2_1/c", "property": "relaxed structure and ground state", "method": {"name": "PBE", "program": "VASP 6.6.1", "in_general": "The crystal is relaxed with density functional theory in VASP, a plane-wave PAW code, using PBE, a GGA functional, with spin. DFT starts from a learned potential's guess (PET-MAD or PET-OMat) where that lies near the starting structure, and from the starting structure too where the guess goes far. A few collinear magnetic orders are tried wherever a moment survives, and the relaxation keeps the starting symmetry unless such an order lowers it. All this is at 0 K, for perfectly ordered crystals, without zero-point energy, spin–orbit coupling, a Hubbard U or long-range dispersion forces. VASP gives the energies, forces and stresses, and our own optimiser moves the atoms and the cell, with the stress corrected for the finite cutoff."}, "structure": {"cell": {"a": 6.669, "b": 4.691, "c": 11.274, "beta": 101.5}, "sites": [["Pt", "2a", 0, 0, 0], ["Pt", "4e", 0.2234, 0.1623, 0.6734], ["Pt", "4e", 0.3315, 0.668, 0.0022], ["Se", "4e", 0.0886, 0.1353, 0.3623], ["Se", "4e", 0.4856, 0.5389, 0.3561]], "relaxed_in": "PBE", "starting_structure": "a measured one from the Crystallography Open Database", "before_relaxation": {"space_group": "P2_1/c", "cell": {"a": 6.577, "b": 4.61, "c": 11.122, "beta": 101.59}, "sites": [["Pt", "2a", 0, 0, 0], ["Pt", "4e", 0.223, 0.163, 0.674], ["Pt", "4e", 0.331, 0.67, 0.003], ["Se", "4e", 0.089, 0.132, 0.364], ["Se", "4e", 0.491, 0.532, 0.359]]}}, "values": {"volume_Å3_per_atom": 19.2, "density_g_per_cm3": 12.41, "formation_energy_eV_per_atom": -0.308, "band_gap_eV": 0.0, "magnetic_order": "none"}, "measured": ["Measured at an unlisted temperature: a = 6.577 Å, b = 4.610 Å, c = 11.122 Å and β = 101.59° (Matković and Schubert, Journal of the Less Common Metals, 1977; COD 9012387). The relaxed volume is 4.6% larger. In the measured cell, the relaxed fractional coordinates put every atom within 0.06 Å of its measured place."], "notes_on_the_results": {"notes": ["Relaxed Pt₅Se₄: space group P2_1/c, 18 atoms in the primitive cell, 19.20 Å³ per atom, 12.41 g/cm³", "Neighbours: Pt1 has 2 Se at 2.46 Å and 4 Pt (2 at 2.70 and 2 at 2.72 Å). Pt2 has 4 Se (2 at 2.47, 1 at 2.60 and 1 at 2.65 Å) and 2 Pt at 2.68 and 2.72 Å [PtSe₄, with angles of 77 to 163°; 1 more Se at 3.45 Å]. Pt3 has 3 Se (1 at 2.47, 1 at 2.51 and 1 at 2.52 Å) and 3 Pt (1 at 2.68, 1 at 2.70 and 1 at 2.75 Å). Se1 has 4 Pt (1 at 2.46, 2 at 2.47 and 1 at 2.65 Å). Se2 has 4 Pt at 2.47 to 2.60 Å.", "Formation energy: −0.308 eV per atom, from fcc Pt (space group Fm-3m) and trigonal Se (space group P3_121).", "Magnetism: no moments. No lower state came from starting with parallel spins.", "Band gap (PBE): none, so it is a metal. The density of states at the Fermi level, averaged over about 0.1 eV, is 0.33 per eV per atom."]}, "run_times": {"this_calculation": ["VASP, PBE single point, 4 runs (18 atoms): from 42 s (18 k-points, spin-polarised, light settings) to 2.5 min (144 k-points) on 32 vCPUs, summing to 7.1 min.", "The learned potential PET-OMat, finite-difference Hessian to precondition DFT's relaxation (18 atoms): 10 s on 4 vCPUs (AMD EPYC).", "VASP, PBE relaxation (18 atoms, 72 k-points, 3 steps): 3.9 min on 32 vCPUs (AMD EPYC).", "VASP, PBE single point with band energies (18 atoms, 144 k-points, bands at 569 k-points): 17 min on 32 vCPUs (AMD EPYC).", "Together these used 15 vCPU-hours."]}}